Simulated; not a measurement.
{"formula": "Pd(IO3)2", "space_group": "Pbca", "property": "relaxed structure and ground state", "method": {"name": "r²SCAN", "program": "dft", "spin_orbit_shift_from": {"band gap": "r²SCAN+SOC", "formation energy": "r²SCAN+SOC"}, "in_general": "The crystal is relaxed with density functional theory in a plane-wave PAW code, using r²SCAN, a meta-GGA functional, with spin. DFT starts from a learned potential's guess (PET-MAD or PET-OMat) where that lies near the starting structure, and from the starting structure too where the guess goes far. A few collinear magnetic orders are tried wherever a moment survives, and the relaxation keeps the starting symmetry unless such an order lowers it. All this is at 0 K, for perfectly ordered crystals, without zero-point energy, spin–orbit coupling, a Hubbard U or long-range dispersion forces."}, "structure": {"cell": {"a": 6.016, "b": 6.127, "c": 14.851}, "sites": [["Pd", "4a", 0, 0, 0], ["I", "8c", 0.0456, 0.0845, 0.3503], ["O", "8c", 0.1067, 0.676, 0.6056], ["O", "8c", 0.189, 0.0012, 0.4529], ["O", "8c", 0.2372, 0.722, 0.2878]], "relaxed_in": "r²SCAN", "starting_structure": "a measured one from the Crystallography Open Database", "before_relaxation": {"space_group": "Pbca", "cell": {"a": 5.839, "b": 6.037, "c": 15.071}, "sites": [["Pd", "4a", 0, 0, 0], ["I", "8c", 0.0369, 0.0905, 0.3486], ["O", "8c", 0.1213, 0.6716, 0.6045], ["O", "8c", 0.1838, 0.0044, 0.448], ["O", "8c", 0.2449, 0.7341, 0.2859]]}}, "values": {"volume_Å3_per_atom": 15.21, "density_g_per_cm3": 5.54, "formation_energy_eV_per_atom": -0.298, "cohesive_energy_eV_per_atom": 2.93, "band_gap_eV": 1.42, "least_direct_gap_eV": 1.55, "formation_energy_with_spin_orbit_eV_per_atom": -0.286, "band_gap_with_spin_orbit_eV": 1.39, "magnetic_order": "none"}, "measured": ["Measured at an unlisted temperature: a = 5.839 Å, b = 6.037 Å and c = 15.071 Å (Sun et al., Inorganic Chemistry, 2010; COD 4316838). The relaxed volume is 3.0% larger. In the measured cell, the relaxed fractional coordinates put every atom within 0.10 Å of its measured place."], "notes_on_the_results": {"notes": ["Relaxed Pd(IO₃)₂: space group Pbca, 36 atoms in the primitive cell, 15.21 Å³ per atom, 5.54 g/cm³", "Neighbours: Pd has 4 O (2 at 2.00 and 2 at 2.01 Å) [PdO₄ square]. I has 3 O (1 at 1.81, 1 at 1.82 and 1 at 1.85 Å) [IO₃ trigonal pyramid]. O1 has 1 I at 1.85 Å and 1 Pd at 2.01 Å (I–O–Pd 123°). O2 has 1 I at 1.82 Å and 1 Pd at 2.00 Å (I–O–Pd 137°). O3 has 1 I at 1.81 Å.", "The strongest bonds, judged by their lengths, form layers, and the shortest contact between those is I–O at 2.79 Å.", "Formation energy: −0.298 eV per atom, from fcc Pd (space group Fm-3m, ferromagnetic in r²SCAN, unlike the real metal; the moments lower it by about 10 meV per atom), solid I₂ (space group Cmce) and O₂ molecules.", "Magnetism: no moments survive from a start with parallel spins.", "Band gap (r²SCAN): 1.42 eV, indirect, from the zone-boundary point k = (0.5, 0.5, 0.5) to a point near k = (0, 0.21, 0). The least direct gap is 1.55 eV, at a point near k = (0, 0.16, 0). Here k is in the reciprocal axes of the conventional cell.", "Band gap in r²SCAN, with spin–orbit coupling: 1.39 eV, against 1.42 eV without it. With it the least direct gap is 1.51 eV.", "In r²SCAN the coupling raises the formation energy by 0.012 eV per atom, to −0.286."]}, "run_times": {"this_calculation": ["The learned potential PET-MAD, first guess at the structure, which DFT may not use (36 atoms): 17 s on 4 vCPUs (Intel Xeon).", "r²SCAN single point, 2 runs (36 atoms): 46 s (12 k-points) and 2.1 min (18 k-points, spin-polarised) on 4 vCPUs (Intel Xeon).", "r²SCAN relaxation, 2 runs (36 atoms): 14 s (72 k-points, 2 steps) and 20 s (18 k-points, 11 steps) on 16 vCPUs (AMD EPYC).", "r²SCAN single point with band energies, 2 runs (36 atoms, 18 k-points): 20 s (bands at 18 k-points) and 44 s (bands at 49 k-points) on 16 vCPUs (Intel Xeon).", "r²SCAN+SOC single point with band energies (36 atoms, 12 k-points, bands at 13 k-points): 25 s on 16 vCPUs (AMD EPYC).", "Together these used 46 vCPU-minutes."]}}